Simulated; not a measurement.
{"material": "amorphous SiO₂/largely crystalline HfO₂ with an oxide layer of 50% In and 50% Nb", "family": "dipole layers between amorphous silica and largely crystalline hafnia", "design": {"dopant": "Nb", "codopant": "In", "share": 50}, "added_cations_1e14_per_cm2": {"In": 3.63, "Nb": 3.63}, "method": "Learned potentials made this structure. NEP89 quenched the two films, and PET-MAD relaxed them, and then, with every mass set to 25 u, melted the middle of the stack at 5000 K, held it at 3200 K for 4.5 ps, cooled it to 1400 K in 9 ps and then to 100 K, and relaxed it. r²SCAN at 500 eV (PAW, Γ point, dipole correction) then relaxed it for up to 12 steps, towards 0.12 eV/Å. Atoms tagged 0 stayed where the potentials put them, and those tagged 2 moved as one body. The undoped stacks' and crystalline oxides' values were calculated beforehand in the DFT code, with the same PAW files. A threshold shift is the vacuum step of a blank, which is the same stack with a layer of HfO₂, less this stack's.", "check_against_measurements": "This method missed its check: for six elements, differences between mean shifts were 0.32 V off, where 0.25 was allowed and predicting no change gives 0.44. That supports a large change's direction, and not its size. The other quantities are unchecked. No measured shift was compared for In. No measured shift was compared for Nb.", "limits": "There is no silicon channel, gate metal or fixed charge, and the layer was put at the interface by hand. The potentials have no explicit long-range electrostatics. PET-MAD's energies favour large dipoles more than r²SCAN's do, so it probably exaggerates differences between layers. The slab's free faces can set its gap. The melt's height is fixed by an assumed volume for each oxide, which the added thickness mostly repeats.", "note": "This is one small glass. Its step scatters from glass to glass by 0.6 to 1.2 V, depending on the layer, so only the mean of many is a prediction. A state's shares are as the DFT code divides it among the atoms, and another division would give other shares.", "zero_of_the_shifts": "The blank only adds HfO₂ to HfO₂, which should shift nothing, yet its vacuum step lies 0.26 ± 0.05 V from that of the stack with no layer, for an unknown cause. So the zero of these shifts is unsure by about that much, and those from the blank were mostly more negative than the measured ones. This layer's mean shift is negative from the blank and positive from the stack with no layer, so the calculation doesn't show which way it moves a threshold.", "threshold_shift_of_all_cells_V": {"mean": -0.036, "standard_error": 0.068, "cells": 126, "mean_from_the_stack_with_no_layer": 0.229}, "r2SCAN": {"vacuum_step_hafnia_less_silica_eV": 0.094, "slab_gap_eV": 2.55, "highest_filled_state_shares": {"O": 0.96, "Si": 0.0, "Hf": 0.04, "Nb": 0.0, "In": 0.0}, "lowest_empty_state_shares": {"O": 0.37, "Si": 0.03, "Hf": 0.02, "Nb": 0.47, "In": 0.11}, "threshold_shift_V": -1.771, "largest_force_left_eV_per_angstrom": 0.407, "dopants": {"In": {"effective_coordination_number": 4.79, "oxygen_bond_angstrom": 2.136, "share_of_its_oxygens_on_Si": 0.29, "share_of_its_oxygens_on_Hf": 0.71}, "Nb": {"effective_coordination_number": 4.66, "oxygen_bond_angstrom": 1.915, "share_of_its_oxygens_on_Si": 0.37, "share_of_its_oxygens_on_Hf": 0.53}}, "Si_O_Si_bridges": 40, "oxygens_on_one_Si": 16, "O_O_bonds": 0}, "structure_from_the_learned_potentials": {"cell_angstrom": [10.5, 10.5, 29.0], "elements": "O O O O Si O O Si Si Si O O Si O O O O Si Si O O O O O Si Si O Si O O O O O Si Si Si O Si Si Si Si O O O O O O Si O O O O O O O O O O Si Si Si O O Si O O Si O O O Si O O O Hf O O Hf O O O Hf O O Hf O Hf Hf O O O O Hf Hf Hf O O O Hf Hf O O O O O O O Hf Hf Hf Hf O O Hf Hf O O O O Hf O O Hf Hf O Hf O Hf O O O Hf O O O O O O Hf O O O O O O O Nb O O In O O O In Nb O O O O O O Nb O Nb In In O O", "tags": "010010111110011101101110100110101000000001110010011010100001000001101110212112121222212221121112211222222211111112221111121121121212121222221211111111111111111111111111", "positions_angstrom": [[6.782, 2.084, 7.352], [9.744, 8.538, 10.219], [2.41, 1.189, 8.149], [6.141, 0.869, 5.112], [1.46, 8.636, 12.534], [6.708, 7.78, 6.38], [2.266, 9.431, 13.71], [9.588, 9.847, 11.142], [9.855, 4.658, 9.502], [2.095, 0.263, 14.716], [2.405, 3.164, 11.964], [4.824, 8.987, 5.233], [7.979, 6.825, 6.799], [4.961, 2.283, 11.968], [4.307, 6.255, 9.904], [4.392, 4.752, 12.608], [10.348, 5.186, 8.034], [2.336, 0.512, 9.598], [8.762, 7.401, 9.695], [9.706, 1.882, 7.754], [1.285, 1.425, 10.399], [2.746, 6.108, 17.762], [9.437, 6.052, 10.238], [5.014, 4.557, 7.549], [5.111, 0.922, 10.988], [10.426, 5.354, 6.418], [1.465, 5.712, 5.967], [0.998, 2.765, 11.254], [2.052, 9.45, 9.236], [2.702, 5.34, 8.244], [0.633, 3.99, 10.248], [10.083, 3.88, 5.862], [10.24, 2.587, 12.289], [9.359, 0.531, 8.589], [7.016, 2.098, 5.739], [4.957, 0.007, 5.84], [5.346, 5.989, 5.29], [6.513, 0.741, 8.209], [1.21, 9.049, 7.872], [5.143, 7.518, 5.9], [9.977, 2.309, 6.208], [7.337, 7.619, 10.441], [8.206, 9.701, 11.964], [4.974, 7.326, 12.384], [9.336, 6.486, 5.923], [7.905, 10.429, 8.228], [3.656, 0.571, 10.489], [2.366, 6.455, 7.117], [0.948, 1.643, 5.873], [1.61, 10.277, 16.182], [6.111, 1.131, 9.743], [7.331, 5.355, 6.988], [5.325, 7.474, 15.241], [8.602, 1.874, 5.399], [4.134, 3.722, 9.994], [1.222, 7.476, 7.663], [6.362, 3.542, 5.339], [3.753, 7.246, 6.763], [2.174, 0.802, 6.553], [4.083, 7.497, 10.962], [5.979, 4.816, 6.269], [10.334, 9.829, 8.148], [5.356, 10.391, 7.438], [4.13, 4.898, 8.865], [1.809, 9.721, 6.525], [2.569, 7.885, 11.537], [3.929, 3.588, 11.638], [3.577, 0.885, 5.733], [9.378, 0.676, 10.204], [6.018, 10.042, 14.847], [5.664, 8.876, 15.939], [8.545, 7.534, 8.118], [7.751, 5.367, 22.061], [10.261, 6.836, 19.738], [2.499, 6.486, 22.358], [2.513, 6.609, 20.339], [2.335, 3.898, 19.835], [9.501, 1.235, 22.359], [9.49, 1.635, 20.305], [7.749, 7.893, 21.869], [1.968, 3.689, 15.852], [4.249, 3.903, 23.458], [4.241, 2.646, 21.875], [5.999, 7.859, 23.821], [2.499, 1.238, 22.359], [4.636, 1.316, 17.998], [6.001, 6.485, 22.353], [4.248, 9.152, 23.456], [2.502, 5.052, 23.888], [7.918, 5.664, 17.551], [6.947, 8.826, 16.997], [0.746, 7.893, 21.872], [5.975, 10.356, 18.396], [9.374, 4.094, 17.29], [4.106, 7.746, 19.754], [6.002, 5.051, 23.882], [0.747, 2.644, 21.877], [7.919, 0.596, 18.372], [6.19, 4.869, 18.482], [6.0, 1.235, 22.358], [9.5, 2.608, 23.83], [2.497, 7.86, 23.827], [5.999, 10.299, 23.884], [2.5, 10.301, 23.886], [4.249, 0.12, 22.066], [7.749, 2.643, 21.874], [5.593, 6.434, 19.529], [9.606, 1.929, 14.298], [4.327, 6.157, 14.11], [1.225, 5.547, 19.17], [4.022, 2.705, 19.64], [7.438, 7.56, 13.156], [4.116, 4.842, 15.576], [0.749, 9.148, 23.456], [7.75, 9.148, 23.455], [9.5, 10.298, 23.886], [9.162, 6.852, 15.232], [2.612, 1.323, 20.289], [4.533, 3.922, 17.956], [5.709, 1.29, 14.039], [6.014, 1.216, 20.159], [7.75, 0.118, 22.068], [3.812, 2.827, 16.377], [7.647, 2.298, 19.804], [9.499, 7.856, 23.824], [0.872, 2.294, 19.539], [10.292, 4.08, 19.187], [7.751, 3.901, 23.454], [7.648, 3.325, 18.097], [9.499, 5.05, 23.884], [8.76, 5.038, 12.889], [0.75, 3.9, 23.461], [10.172, 2.135, 17.658], [5.998, 2.611, 23.826], [9.14, 0.494, 15.662], [0.75, 0.117, 22.066], [0.752, 5.365, 22.068], [2.498, 2.61, 23.831], [9.502, 6.484, 22.354], [4.241, 7.895, 21.872], [3.533, 1.135, 14.798], [4.249, 5.369, 22.067], [5.615, 2.528, 15.47], [9.791, 8.924, 17.855], [0.932, 1.231, 14.163], [4.582, 9.422, 17.034], [6.528, 8.622, 11.804], [7.653, 2.03, 13.295], [8.566, 3.69, 9.794], [8.581, 7.5, 17.14], [9.446, 3.484, 15.4], [2.422, 2.204, 17.937], [2.448, 6.55, 14.576], [8.306, 3.306, 11.77], [2.109, 5.488, 16.131], [5.026, 8.724, 10.457], [0.506, 9.843, 11.923], [5.428, 9.19, 19.766], [0.358, 5.582, 17.101], [2.587, 8.888, 19.053], [5.707, 10.474, 12.164], [9.103, 6.738, 13.447], [0.622, 0.2, 18.885], [9.595, 0.336, 17.466], [0.602, 8.722, 19.744], [2.701, 0.081, 17.894], [0.297, 7.527, 12.929], [6.041, 3.746, 20.06]]}, "structure_after_r2SCAN": {"cell_angstrom": [10.5, 10.5, 29.0], "elements": "O O O O Si O O Si Si Si O O Si O O O O Si Si O O O O O Si Si O Si O O O O O Si Si Si O Si Si Si Si O O O O O O Si O O O O O O O O O O Si Si Si O O Si O O Si O O O Si O O O Hf O O Hf O O O Hf O O Hf O Hf Hf O O O O Hf Hf Hf O O O Hf Hf O O O O O O O Hf Hf Hf Hf O O Hf Hf O O O O Hf O O Hf Hf O Hf O Hf O O O Hf O O O O O O Hf O O O O O O O Nb O O In O O O In Nb O O O O O O Nb O Nb In In O O", "tags": "010010111110011101101110100110101000000001110010011010100001000001101110212112121222212221121112211222222211111112221111121121121212121222221211111111111111111111111111", "positions_angstrom": [[6.782, 2.084, 7.352], [9.877, 8.454, 10.155], [2.41, 1.189, 8.149], [6.141, 0.869, 5.112], [1.644, 8.447, 12.399], [6.708, 7.78, 6.38], [2.559, 9.147, 13.544], [9.733, 9.735, 11.117], [9.933, 4.59, 9.516], [2.618, -0.049, 14.576], [2.59, 3.175, 11.951], [4.824, 8.987, 5.233], [7.979, 6.825, 6.799], [5.103, 2.178, 11.871], [4.454, 6.207, 9.844], [4.765, 4.65, 12.396], [10.348, 5.186, 8.034], [2.424, 0.463, 9.577], [8.835, 7.344, 9.677], [9.706, 1.882, 7.754], [1.42, 1.386, 10.401], [3.308, 5.488, 17.579], [9.476, 5.983, 10.248], [5.014, 4.557, 7.549], [5.202, 0.807, 10.973], [10.426, 5.354, 6.418], [1.465, 5.712, 5.967], [1.202, 2.739, 11.238], [2.085, 9.423, 9.207], [2.702, 5.34, 8.244], [0.747, 3.963, 10.254], [10.083, 3.88, 5.862], [10.516, 2.395, 12.283], [9.359, 0.531, 8.589], [7.016, 2.098, 5.739], [4.957, 0.007, 5.84], [5.346, 5.989, 5.29], [6.513, 0.741, 8.209], [1.21, 9.049, 7.872], [5.143, 7.518, 5.9], [9.977, 2.309, 6.208], [7.424, 7.593, 10.401], [8.391, 9.548, 11.984], [5.1, 7.23, 12.374], [9.336, 6.486, 5.923], [7.905, 10.429, 8.228], [3.762, 0.439, 10.441], [2.366, 6.455, 7.117], [0.948, 1.643, 5.873], [2.252, 9.906, 16.074], [6.18, 1.109, 9.736], [7.331, 5.355, 6.988], [5.988, 6.92, 15.158], [8.602, 1.874, 5.399], [4.151, 3.647, 9.896], [1.222, 7.476, 7.663], [6.362, 3.542, 5.339], [3.753, 7.246, 6.763], [2.174, 0.802, 6.553], [4.258, 7.428, 10.929], [5.979, 4.816, 6.269], [10.334, 9.829, 8.148], [5.356, 10.391, 7.438], [4.13, 4.898, 8.865], [1.809, 9.721, 6.525], [2.712, 7.767, 11.334], [4.128, 3.482, 11.539], [3.577, 0.885, 5.733], [9.452, 0.605, 10.22], [6.698, 9.382, 14.409], [6.53, 8.33, 15.69], [8.545, 7.534, 8.118], [8.894, 4.611, 21.933], [11.35, 6.165, 19.663], [3.642, 5.73, 22.23], [3.696, 5.868, 20.213], [3.374, 3.176, 19.754], [10.644, 0.478, 22.231], [10.621, 0.888, 20.17], [8.892, 7.137, 21.741], [2.343, 3.274, 15.967], [5.392, 3.146, 23.33], [5.384, 1.89, 21.747], [7.143, 7.103, 23.693], [3.642, 0.481, 22.231], [5.609, 0.588, 18.218], [7.145, 5.729, 22.225], [5.392, 8.395, 23.328], [3.645, 4.296, 23.76], [8.787, 5.037, 17.509], [7.87, 8.262, 16.641], [1.89, 7.136, 21.744], [7.072, 9.73, 18.217], [10.301, 3.477, 17.166], [5.257, 7.113, 19.72], [7.146, 4.294, 23.754], [1.891, 1.887, 21.749], [9.001, -0.051, 18.129], [7.173, 4.151, 18.428], [7.144, 0.479, 22.23], [10.644, 1.851, 23.702], [3.64, 7.103, 23.699], [7.143, 9.543, 23.756], [3.644, 9.545, 23.758], [5.392, -0.636, 21.938], [8.892, 1.887, 21.746], [6.604, 5.63, 19.609], [10.116, 1.414, 14.162], [4.781, 5.844, 14.021], [2.314, 4.849, 19.233], [5.084, 2.031, 19.577], [7.69, 7.2, 12.951], [4.536, 4.349, 15.31], [1.893, 8.392, 23.329], [8.894, 8.391, 23.327], [10.644, 9.542, 23.758], [9.494, 6.404, 14.933], [3.66, 0.628, 20.147], [5.44, 3.364, 17.824], [6.212, 0.773, 14.03], [7.287, 0.339, 20.083], [8.894, -0.638, 21.94], [4.424, 2.534, 16.272], [8.782, 1.52, 19.658], [10.642, 7.1, 23.696], [1.922, 1.579, 19.386], [11.384, 3.415, 18.952], [8.895, 3.145, 23.326], [8.668, 2.673, 18.015], [10.642, 4.294, 23.756], [8.982, 4.666, 12.715], [1.894, 3.143, 23.333], [11.129, 1.46, 17.496], [7.142, 1.854, 23.698], [9.977, -0.153, 15.432], [1.894, -0.64, 21.938], [1.895, 4.609, 21.94], [3.642, 1.854, 23.703], [10.645, 5.728, 22.227], [5.384, 7.139, 21.744], [4.115, 0.692, 14.619], [5.392, 4.613, 21.939], [6.202, 1.938, 15.526], [10.759, 8.269, 17.691], [1.546, 1.03, 14.051], [5.544, 9.066, 16.757], [6.707, 8.486, 11.878], [8.016, 1.591, 13.234], [8.709, 3.552, 9.781], [9.528, 6.835, 16.98], [9.984, 2.909, 15.288], [3.358, 1.57, 17.706], [2.925, 6.241, 14.487], [8.532, 2.904, 11.715], [2.484, 5.094, 15.973], [5.21, 8.655, 10.478], [0.654, 9.713, 11.902], [6.751, 8.312, 19.417], [0.747, 5.349, 16.715], [3.729, 8.195, 18.898], [5.859, 10.364, 12.106], [9.365, 6.376, 13.179], [1.718, -0.495, 18.684], [10.71, -0.336, 17.158], [1.69, 8.057, 19.56], [3.747, -0.553, 17.721], [0.538, 7.294, 12.733], [7.038, 2.896, 19.917]]}, "run_times": ["melt and quench of 2 cells with the learned potential PET-MAD, 64 runs (168 atoms): 4,223 to 6,777 s each on 4 vCPUs (AMD EPYC).", "r²SCAN relaxation, 127 runs (168 atoms): 143 to 1,041 s each on 16 vCPUs (AMD EPYC, Intel Xeon).", "HSE06 single point, 4 runs (168 atoms): 606 to 761 s each on 16 vCPUs (AMD EPYC, Intel Xeon)."]}